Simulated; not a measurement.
{"formula": "Ca2GeO4", "space_group": "I4/mmm", "property": "point defect", "of": {"defect": "Sb on Ge's site"}, "method": {"name": "r²SCAN supercell at one k-point, searched from several starting structures in PBEsol, corrected for its size, and set against HSE06's band edges", "program": "VASP 6.6.1, with our DFT code for the band edges and the permittivity, and pydefect 0.10.1 for the correction"}, "notes": ["Charges from +1 to −1 were calculated, in a supercell of 63 atoms whose images lie 9.8 Å apart. There, at one mean-value k-point, away from Γ, VASP relaxed ten defect structures with PBEsol, and then, with r²SCAN, the best at each charge that the defect held. A relaxation stops, often at its first step in the second functional, once it is predicted to gain under 4 meV more in the first or 8 meV in the second, and that gain is counted. One that runs out of steps may have up to 50 meV left. The size correction (after Kumagai and Oba) uses a static permittivity of 12 to 25 by axis.", "Only the nearest neighbours are listed, so longer bonds may be left out.", "The remaining notes are on the crystal's structure and ground state.", "A real form can lie above another if it is made at high pressure or temperature. DFT can also misrank two forms, as r²SCAN puts rutile above anatase, and hcp Co above bcc.", "The gap in r²SCAN is typically 20 to 30% too narrow, by our tests."], "caution": "Some of these results are doubtful; see the notes after them.", "structure": {"cell": {"a": 3.73, "c": 11.706}, "sites": [["Ca", "4e", 0, 0, 0.3543], ["Ge", "2a", 0, 0, 0], ["O", "4c", 0, 0.5, 0], ["O", "4e", 0, 0, 0.1614]], "relaxed_in": "r²SCAN", "starting_structure": "a calculated one from the Materials Project"}, "values": {"stable_charges": null, "transition_levels": null, "formation_energy_with_fermi_level_at_valence_band_top_eV": null, "formation_energy_with_fermi_level_in_mid_gap_eV": null}, "ground_state": {"method": "r²SCAN", "program": "our DFT code", "energy_above_hull_meV_per_atom": 99, "magnetic_order": "none"}, "notes_on_the_results": {"notes": ["The band edges are HSE06's, by our DFT code, 5.1 eV apart. Aligned by the mean electrostatic potential, HSE06's valence-band top lies 0.77 eV below r²SCAN's, and its conduction-band bottom 0.31 eV above r²SCAN's, whose gap is 4.01 eV with the supercell's settings. Unless it is said below, a deep level stays put while those edges move, so its depth changes by that edge's shift.", "The defect's levels aren't settled, since at a charge of −1 the whole cell rearranged. Started from the same rearrangement, the perfect supercell gains nothing that matters in PBEsol, so the rearrangement is the defect's own, and reaches too far for this cell.", "The study goes on without counting those runs of the defect, so none of the numbers below is settled. As the Fermi level rises through the gap, the defect's charge goes from +1 to 0. (+1/0) lies 4.61 eV above the valence-band top and 0.47 eV below the conduction-band bottom: its electron traps itself on a single Sb (one with 6 O neighbours), though it is at the point of spreading. That comes from the closed shell's own orbital, counted from the band edge, which avoids the self-interaction that spreads such a carrier. This level moves with that edge, so HSE06's shift is no part of its depth. In our tests an electron that spreads this far over its neighbours came out up to 1 eV deeper than in HSE06, where that charge often wasn't stable.", "At a charge of +1, it has 6 O at 1.91 to 1.95 Å, where Ge had 6 O at 1.87 Å. At a charge of 0 the defect has the trapped electron. 29% of its orbital is on one Sb, with 20% in all on two O nearby. The Sb's 6 bonds to O, of 1.91 to 1.95 Å, lengthen by between 0.07 and 0.13 Å.", "Formation energy, not settled: 0.43 eV with the Fermi level in mid-gap (−2.11 eV at the valence-band top and 2.50 eV at the conduction-band bottom), under the conditions of growth that favour the defect most, with chemical potentials, counted from the elements at 0 K, of −0.22 eV for Sb and −1.46 eV for Ge, in equilibrium with solid CaO from the Materials Project, solid Ca₅Ge₃O₁₁ from the Materials Project, solid Ca₂Sb₂O₅ (structure by analogy) and solid Ca₂Sb₂O₇ from the Materials Project. Where the energy is below zero, the defect would form until it had moved the Fermi level. These energies put the crystal 66 meV per atom above its competing phases of other formulas, so it is taken as level with them, which narrows the chemical potentials' range or fixes them.", "At a charge of 0 the defect can capture a hole from the valence-band top, which frees 4.61 eV. Its luminescence isn't settled, since its levels aren't, so these numbers are only for information. The atoms then move, by 1.4 amu^½ Å in mass-weighted distance, and give 1.65 eV to phonons, so the emission peaks at 2.96 eV. Of that relaxation, 0.45 eV is the correction for the cell's size, mostly for the ions' polarisation beyond it. The motion and its forces are only those within the cell. By the forces that set off that motion, the phonons' mean energy is 97 meV, and so the Huang–Rhys factor is 17. That makes the band 0.94 eV wide at half its height in the cold, and 0.96 eV at 300 K. The two states' parabolas cross 1.3 eV up, which is the classical barrier to capture without light. Any error in HSE06's gap passes into these energies.", "At a charge of −1 at least one starting structure didn't settle, or rearranged the whole cell, and is left out.", "These further numbers aren't settled. A state at a charge of −1 isn't counted, since the whole cell rearranged. If it is counted, then by r²SCAN's own states, at +1 and −1, without the trapped one, (+1/−1) lies 0.80 eV below the conduction-band bottom.", "The remaining notes are on the crystal's structure and ground state.", "The crystal lies 99 meV per atom above another structure of this formula, a measured one (COD 2104154) in space group Pnma."], "on_the_method": {"known_error": "Twenty donors' levels were 0.15 eV from measured ones on average, but the seven deeper than 0.1 eV were 0.4 off and the worst 1.4; formation energies were 0.5 eV off for Schottky and Frenkel pairs, nearly all in halides, and a like calculation of neutral oxygen vacancies was 0.8 eV off."}}, "run_times": {"this_property": ["Our DFT code, r²SCAN single point (7 atoms, 100 k-points): 5 s on 4 vCPUs (AMD EPYC).", "Our DFT code, HSE06 single point with band energies (7 atoms, 75 k-points, bands at 3 k-points): 16 s on 16 vCPUs (AMD EPYC).", "Our DFT code, r²SCAN single point with band energies (7 atoms, 243 k-points, bands at 4 k-points): 4 s on 4 vCPUs (AMD EPYC).", "Our DFT code, r²SCAN DFPT Γ-point phonons, permittivity and Born charges with their ground state (7 atoms, 100 k-points, further k-points of its own for the field's response): 20 s on 4 vCPUs (AMD EPYC).", "pydefect, finite-size charge corrections, 16 runs: 2 to 3 s each on 4 vCPUs (AMD EPYC), summing to 39 s.", "Its runs, timed or not, include those on the perfect crystal, and any on an element, but not those behind its hull of competing phases."]}}